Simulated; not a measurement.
{"formula": "RbAg5F8", "space_group": "C2/m", "property": "band gap", "method": {"name": "HSE06, without phonons or spin–orbit coupling", "program": "dft", "known_error": "We have no test on such magnets, and in our tests on 44 magnetic insulators of 3d metals HSE06 missed the measured gap by 0.7 eV on average."}, "notes": ["The least direct gap is taken within one spin.", "HSE06's band edges were sought on its k-mesh, at points where the ground state's bands lie at or near their edges, and where its own levels pointed to a narrower gap. So a place that symmetry doesn't fix is usually taken from those bands, and is only rough.", "Coordinates of k are in the reciprocal axes of the conventional cell.", "The remaining notes are on the crystal's structure and ground state.", "Without a U, r²SCAN can turn an insulating oxide or halide with moments into a metal.", "r²SCAN can give a metal moments that are too large, or that the real one lacks, and can choose the wrong order."], "caution": "The crystal's structure or ground state is in some doubt; see the notes after the results.", "structure": {"cell": {"a": 14.942, "b": 3.555, "c": 8.613, "beta": 110.06}, "sites": [["Rb", "2a", 0, 0, 0], ["Ag", "2d", 0, 0.5, 0.5], ["Ag", "4i", 0.1503, 0, 0.4352], ["Ag", "4i", 0.1997, 0, 0.8265], ["F", "4i", 0.0514, 0, 0.6772], ["F", "4i", 0.3033, 0, 0.3757], ["F", "4i", 0.3382, 0, 0.0152], ["F", "4i", 0.3965, 0, 0.7235]], "relaxed_in": "r²SCAN", "starting_structure": "a calculated one from the Alexandria database"}, "values": {"band_gap_eV": 0.2, "gap_type": "indirect", "valence_top_at": "zone-boundary point k = (1, 0, −0.5)", "conduction_bottom_at": "near k = (0, 0.2, 0)", "least_direct_gap_eV": 0.37, "least_direct_gap_at": "zone-boundary point k = (1, 0, −0.5)", "sizes_of_the_largest_moments_within_atomic_spheres_μB": {"Ag": 0.37, "F": 0.1}}, "ground_state": {"method": "r²SCAN", "program": "dft", "energy_above_hull_meV_per_atom": 59, "band_gap_eV": 0.0, "magnetic_order": "ferromagnetic", "kind_of_order_is_decided_in_this_method": false}, "notes_on_the_results": {"notes": ["Both edges belong to the minority spin.", "The remaining notes are on the crystal's structure and ground state.", "The magnetic order is undecided, since the lowest states are too close to rank with confidence.", "The ground state's Fermi level lies about 0.3 eV below a gap of about 1.4 eV, with 2 holes between them for every 14 atoms."]}, "run_times": {"this_property": ["HSE06 single point with band energies, 3 runs (14 atoms, 80 k-points, spin-polarised): from 1.7 min to 3.4 min (both of those: bands at 10 k-points) on 16 vCPUs (Intel Xeon), summing to 7.1 min.", "PBEsol+U single point, 2 runs (14 atoms, 15 k-points, spin-polarised): 8 to 11 s each on 4 vCPUs (Intel Xeon).", "PBEsol+U search for the lowest filling of the orbitals (14 atoms, 15 k-points, spin-polarised, light settings): 24 s on 4 vCPUs (Intel Xeon).", "Together these used 1.9 vCPU-hours."]}}